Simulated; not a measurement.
{"formula": "KCaCeBr6", "space_group": "P-31c", "property": "relaxed structure and formation energy", "method": {"name": "r²SCAN+U (U = 1 eV on Ce)", "program": "dft", "known_error": "On oxides and halides of Ce and uranium in our tests, it missed measured formation enthalpies by 0.04 eV per atom on average."}, "notes": ["A learned potential took the relaxation's first steps, and DFT finished it. No distortion of lower symmetry was looked for, except any that an order of spins or orbitals brings, so the crystal may be unstable against one.", "The hull is built from a list of measured and predicted phases of these elements, in the same method. Most of those were relaxed by a learned potential and then loosely by DFT, which in a few left the potential's cell as it was.", "The energies of the metals with a U, and of O₂, F₂ and Cl₂, each have a shift that is fitted to measured formation enthalpies.", "The formation energy is relative to bcc K, fcc Ca, Ce's fitted energy and solid Br₂.", "Our list of phases has no other structure of this formula, so none was compared.", "The electrons with a U may settle in several states, and this is the lowest that a search found in this cell. The moment on Ce is the spin alone, without the orbital moment, which opposes the spin and is usually larger.", "In our tests on UO₂, CeO₂ and CeF₃, the gap in r²SCAN+U was about 1 to 3 eV too narrow (against the measured gaps in Chen and Kaltsoyannis, J. Phys. Chem. C 126, 11426, 2022; Lukens et al., Chemical Science, 2023; and Itoh et al., Journal of Luminescence, 2009).", "r²SCAN+U can choose the wrong magnetic order, or give one to a crystal that really has none."], "caution": "Some of these results are doubtful; see the notes after them.", "values": {"formation_energy_eV_per_atom": -2.214, "energy_above_hull_meV_per_atom": 16, "band_gap_eV": 2.15, "gap_is_direct": true, "least_direct_gap_eV": 2.15, "density_g_per_cm3": 3.36, "volume_Å3_per_atom": 38.32, "magnetic_order": "ferromagnetic", "kind_of_order_is_decided_in_this_method": false, "net_moment_μB_per_formula_unit": 1.0, "dimensions_of_bonding": 3, "is_polar": false, "nearest_neighbours_Å": {"Ca–Br": 2.9, "Ce–Br": 2.93, "K–Br": 3.32}, "neighbours": {"K": "6 Br at 3.32 Å [KBr₆ octahedron]", "Ca": "6 Br at 2.90 Å [CaBr₆ octahedron, angles 84 to 95°]", "Ce": "6 Br at 2.93 Å [CeBr₆ octahedron, angles 83 to 95°]", "Br": "1 Ca at 2.90 Å, 1 Ce at 2.93 Å and 1 K at 3.32 Å"}, "lowest_mixture_of_other_formulas": [{"formula": "K2CeBr5", "space_group": "Pnma", "share_of_atoms": 0.444, "formation_energy_eV_per_atom": -2.16, "structure_is_from": "the Materials Project"}, {"formula": "CaBr2", "space_group": "R-3m", "share_of_atoms": 0.333, "formation_energy_eV_per_atom": -2.313, "structure_is_from": "Alexandria"}, {"formula": "CeBr3", "space_group": "P6_3/m", "share_of_atoms": 0.222, "formation_energy_eV_per_atom": -2.246, "structure_is_from": "the Materials Project"}], "energy_above_that_mixture_meV_per_atom": 16}, "structure": {"cell": {"a": 7.546, "c": 13.989}, "sites": [["K", "2b", 0, 0, 0], ["Ca", "2c", "1/3", "2/3", 0.25], ["Ce", "2d", "2/3", "1/3", 0.25], ["Br", "12i", 0.0027, 0.366, 0.1325]], "relaxed_in": "r²SCAN+U (U = 1 eV on Ce)", "before_relaxation": {"source": "a calculated one from the Alexandria database", "space_group": "P-31c", "cell": {"a": 7.592, "c": 14.355}, "sites": [["K", "2b", 0, 0, 0], ["Ca", "2c", "1/3", "2/3", 0.25], ["Ce", "2d", "2/3", "1/3", 0.25], ["Br", "12i", 0.0011, 0.3668, 0.1351]]}}, "notes_on_the_results": {"notes": ["Through its 6 Br, Ca shares edges with 3 Ce. Through its 6 Br, Ce shares edges with 3 Ca. That count leaves out K.", "The CaBr₂ in the mixture lies 8 meV per atom below a measured form, which is in space group Pnnm (COD 4031227).", "The magnetic order is undecided, since the lowest states are too close to rank with confidence. The spins lie 7.5 Å or more apart and hardly couple, so they would be paramagnetic at all but the lowest temperatures.", "Occupations of the f shells' natural orbitals, out of 1 for each spin, with U = 1 eV on Ce: Ce, majority 1.00, 0.04, 0.03 × 2, 0.01 × 3 and minority 0.02 × 3, 0.01 × 3, 0.00.", "The band gap is direct, at L. Both edges of the gap belong to the majority spin. The valence bands are as high at M, to within 0.01 eV."]}, "run_times": {"relaxation_and_ground_state": ["The learned potential PET-MAD, first guess at the structure, which DFT may not use (18 atoms): 18 s on 4 vCPUs (AMD EPYC).", "r²SCAN+U single point, 8 runs (18 atoms): from 48 s (12 k-points, spin-polarised, light settings) to 98 s (18 k-points, spin-polarised) on 4 vCPUs (Intel Xeon), summing to 9.4 min.", "r²SCAN+U single point, 4 runs (36 atoms, spin-polarised, light settings): from 23 s (9 k-points) to 79 s (16 k-points) on 16 vCPUs (Intel Xeon), summing to 3.6 min.", "r²SCAN+U search for the lowest filling of the orbitals, 2 runs (18 atoms, 2×2×2 k-mesh, spin-polarised, light settings): 41 to 45 s each on 4 vCPUs (Intel Xeon).", "r²SCAN+U relaxation, 3 runs (18 atoms, spin-polarised): from 78 s (75 k-points, 2 steps) to 1.9 min (18 k-points, 7 steps) on 16 vCPUs (Intel Xeon), summing to 4.7 min.", "r²SCAN+U single point with band energies, 2 runs (18 atoms, 75 k-points, spin-polarised): 63 s (bands at 31 k-points) and 82 s (bands at 42 k-points) on 16 vCPUs (Intel Xeon).", "Together these used 3.6 vCPU-hours."]}}